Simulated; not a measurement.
{"formula": "C12H8ClNO5S", "space_group": "P-1", "property": "relaxed structure and formation energy", "method": {"name": "r²SCAN+rVV10", "program": "dft", "known_error": "On molecular and organic crystals with hydrogen in our tests, none with a Hubbard U, it put 14 formation energies 0.1 eV per atom below their measured enthalpies, and made volumes 5% too small, on average. Its competing phases and elements may have used any of our builds. Put on one zero, their energies agreed within 0.13 meV per atom in nine of ten, but about one magnetic run in fifty ended in another state."}, "notes": ["The hull is built from a list of measured and predicted phases of these elements, in the same method. Most of those were relaxed by a learned potential and then loosely by DFT, which in a few left the potential's cell as it was.", "The formation energy leaves out zero-point energy, which matters with so much hydrogen.", "The cohesive energy is relative to free atoms, and not to free molecules.", "An organic compound can lie far above the hull and still keep, since its bonds change only over high barriers.", "The groups are judged by their atoms' distances, and leave out bonds to metals.", "A label such as C1 counts that element's sites, in the structure's order.", "The formation energy is relative to graphite, H₂ molecules, O₂ molecules, N₂ molecules, orthorhombic S₈ and Cl₂ molecules.", "Our list of phases has no other structure of this formula, so none was compared.", "In a crystal of molecules, the gap in r²SCAN+rVV10 was typically 35 to 45% narrower than by G₀W₀ in our tests."], "values": {"formation_energy_eV_per_atom": -0.202, "energy_above_hull_meV_per_atom": 400, "cohesive_energy_eV_per_atom": 5.01, "band_gap_eV": 2.47, "gap_is_direct": true, "least_direct_gap_eV": 2.47, "density_g_per_cm3": 1.68, "volume_Å3_per_atom": 11.1, "magnetic_order": "none", "covalent_groups_of_non_metals_per_formula_unit": {"C12H8ClNO5S": 1}, "dimensions_of_bonding": 0, "is_polar": false, "nearest_neighbours_Å": {"C–H": 1.08, "O–N": 1.22, "C–C": 1.38, "C–O": 1.4, "O–S": 1.43, "C–Cl": 1.74}, "neighbours": {"C1, C3, C5, C7, C8, C9, C10 and C11": "1 H at 1.08 Å and 2 C at 1.38 to 1.39 Å (C–C–C 117 to 120°)", "C2": "2 C at 1.38 and 1.39 Å and 1 N at 1.46 Å", "C4": "2 C at 1.39 Å (122° apart) and 1 S at 1.76 Å", "C6": "2 C at 1.39 Å (122° apart) and 1 Cl at 1.74 Å", "C12": "2 C at 1.38 and 1.39 Å and 1 O at 1.40 Å", "H1, H2, H3, H4, H5, H6, H7 and H8": "1 C at 1.08 Å", "O1 and O5": "1 S at 1.43 Å", "O2 and O4": "1 N at 1.22 to 1.23 Å", "O3": "1 C at 1.40 Å and 1 S at 1.60 Å (C–O–S 120°)", "N": "2 O at 1.22 and 1.23 Å (124° apart) and 1 C at 1.46 Å", "S": "3 O (2 at 1.43 and 1 at 1.60 Å) and 1 C at 1.76 Å", "Cl": "1 C at 1.74 Å"}, "lowest_mixture_of_other_formulas": [{"formula": "C", "share_of_atoms": 0.375}, {"formula": "H2O", "space_group": "R-3", "share_of_atoms": 0.214, "formation_energy_eV_per_atom": -1.067, "structure_is_from": "the Materials Project"}, {"formula": "NH4Cl", "space_group": "P-43m", "share_of_atoms": 0.214, "formation_energy_eV_per_atom": -0.706, "structure_is_from": "the Materials Project"}, {"formula": "CO2", "space_group": "Pa-3", "share_of_atoms": 0.161, "formation_energy_eV_per_atom": -1.384, "structure_is_from": "the Materials Project"}, {"formula": "S", "share_of_atoms": 0.036}], "energy_above_that_mixture_meV_per_atom": 400}, "structure": {"cell": {"a": 7.507, "b": 8.461, "c": 10.583, "alpha": 67.7, "beta": 90.09, "gamma": 88.26}, "sites": [["C", "2i", -0.0042, 0.0258, 0.1785], ["C", "2i", 0.0305, 0.8076, 0.8313], ["C", "2i", 0.1033, 0.3108, 0.1316], ["C", "2i", 0.1644, 0.9794, 0.148], ["C", "2i", 0.2584, 0.3514, 0.6218], ["C", "2i", 0.2557, 0.2682, 0.5313], ["C", "2i", 0.2715, 0.2594, 0.1048], ["C", "2i", 0.3032, 0.0933, 0.1123], ["C", "2i", 0.4205, 0.3703, 0.677], ["C", "2i", 0.4099, 0.2049, 0.4926], ["C", "2i", 0.4283, 0.7771, 0.4514], ["C", "2i", 0.426, 0.6948, 0.3604], ["H", "2i", 0.0745, 0.4396, 0.1255], ["H", "2i", 0.1119, 0.0627, 0.7938], ["H", "2i", 0.1366, 0.402, 0.6486], ["H", "2i", 0.305, 0.8242, 0.4795], ["H", "2i", 0.3784, 0.3488, 0.0767], ["H", "2i", 0.4051, 0.1433, 0.4198], ["H", "2i", 0.4337, 0.0539, 0.0895], ["H", "2i", 0.4264, 0.4372, 0.746], ["O", "2i", 0.0337, 0.6975, 0.1475], ["O", "2i", 0.2398, 0.6016, 0.8338], ["O", "2i", 0.2593, 0.666, 0.3139], ["O", "2i", 0.314, 0.8667, 0.7457], ["O", "2i", 0.3444, 0.7654, 0.0697], ["N", "2i", 0.2078, 0.7548, 0.8017], ["S", "2i", 0.2005, 0.7693, 0.1575], ["Cl", "2i", 0.0514, 0.2412, 0.4661]], "relaxed_in": "r²SCAN+rVV10", "before_relaxation": {"source": "a measured one from the Crystallography Open Database", "space_group": "P-1", "cell": {"a": 7.556, "b": 8.562, "c": 10.851, "alpha": 67.86, "beta": 89.93, "gamma": 87.01}, "sites": [["C", "2i", 0.0005, 0.0244, 0.1795], ["C", "2i", 0.0301, 0.8105, 0.8305], ["C", "2i", 0.0996, 0.3059, 0.1326], ["C", "2i", 0.1669, 0.9781, 0.1491], ["C", "2i", 0.2521, 0.349, 0.6219], ["C", "2i", 0.2589, 0.2673, 0.5326], ["C", "2i", 0.2672, 0.2548, 0.1048], ["C", "2i", 0.3008, 0.0919, 0.1125], ["C", "2i", 0.4133, 0.3675, 0.6778], ["C", "2i", 0.4139, 0.2077, 0.4948], ["C", "2i", 0.4264, 0.774, 0.4475], ["C", "2i", 0.432, 0.6957, 0.3586], ["H", "2i", 0.0746, 0.4185, 0.1264], ["H", "2i", 0.0899, 0.054, 0.7936], ["H", "2i", 0.1427, 0.3907, 0.6441], ["H", "2i", 0.3167, 0.815, 0.4699], ["H", "2i", 0.3586, 0.3323, 0.0804], ["H", "2i", 0.4127, 0.1555, 0.4315], ["H", "2i", 0.4152, 0.057, 0.093], ["H", "2i", 0.416, 0.4222, 0.7394], ["O", "2i", 0.0436, 0.7011, 0.145], ["O", "2i", 0.2443, 0.6052, 0.8334], ["O", "2i", 0.2662, 0.6679, 0.3091], ["O", "2i", 0.3112, 0.8669, 0.7445], ["O", "2i", 0.35, 0.7672, 0.073], ["N", "2i", 0.2084, 0.7566, 0.8013], ["S", "2i", 0.2074, 0.7703, 0.1582], ["Cl", "2i", 0.0555, 0.2403, 0.4658]]}}, "measured": ["Measured at 100 K: a = 7.556 Å, b = 8.562 Å, c = 10.851 Å, α = 67.86°, β = 89.93° and γ = 87.01° (Vembu et al., Acta Crystallographica C, 2004; COD 2013929). The relaxed volume is 4.3% smaller. In the measured cell, the relaxed fractional coordinates put every atom but H within 0.09 Å of its measured place, and every H within 0.21 Å. A measured place of H is often rough, above all where it was found with X-rays, which hardly see H and put it too near the atom that it is bonded to."], "notes_on_the_results": {"notes": ["DFT reaches this structure both by itself and after a learned potential has taken the relaxation's first steps. No distortion of lower symmetry was looked for, except any that an order of spins or orbitals brings, so the crystal may be unstable against one.", "The strongest bonds, judged by their lengths, form separate C₁₂H₈O₅NSCl groups, and the shortest contact between those is H–O at 2.29 Å. Between atoms other than H it is O–N at 3.05 Å.", "No moments survive from a start with parallel spins.", "The band gap is direct, at the zone-boundary point k = (0, 0.5, 0.5). Here k is in the reciprocal axes of the conventional cell."]}, "run_times": {"relaxation_and_ground_state": ["The learned potential PET-MAD, first guess at the structure, which DFT may not use (56 atoms): 43 s on 4 vCPUs (AMD EPYC).", "r²SCAN+rVV10 single point, 2 runs (56 atoms, 18 k-points, spin-polarised): 20 to 21 s each on 16 vCPUs (Intel Xeon).", "r²SCAN+rVV10 relaxation, 4 runs (56 atoms): from 14 s (12 k-points, 14 steps) to 85 s (18 k-points, 16 steps) on 16 vCPUs, summing to 2.6 min.", "r²SCAN+rVV10 single point with band energies, 2 runs (56 atoms, 18 k-points): 15 s (bands at 78 k-points) and 16 s (bands at 23 k-points) on 16 vCPUs.", "Together these used 64 vCPU-minutes."]}}